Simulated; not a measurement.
{"formula": "TiNbSn", "space_group": "Cmcm", "property": "Mössbauer parameters", "of": {"nucleus": "119Sn"}, "method": {"name": "r²SCAN", "program": "dft", "known_error": "In our tests its isomer shifts missed 27 measured ones by 0.12 mm/s on average, and its splittings were typically a quarter off, and too large for tin(II)."}, "notes": ["The parameters are for atoms at rest. Velocities are for the γ ray of 23.87 keV. The splitting has the sign of eQVzz, for the excited level's tabulated quadrupole moment Q of −132 mb (Stone, IAEA, INDC(NDS)-0833, 2021).", "The hyperfine field rests on the calculated magnetic order, leaves out its orbital and dipolar parts, and isn't given as a value. At Sb in Pd₂MnSb it was 15% too large (Phys. Rev. C 13, OSTI 7362589).", "The isomer shift is against CaSnO₃ or SnO₂, from the density at the nucleus by a straight line that is fitted to the measured shifts of 27 sites. How well it ranks similar crystals hasn't been tested.", "Spin–orbit coupling is left out, which can move the gradients at and beside Sn. In our tests it moved some heavy elements' by next to nothing, and Bi's in Bi₂Se₃ by over half.", "The gradients are those of the magnetic state, whose order, uneven filling of the orbitals or slight distortion can give a site a gradient or an asymmetry that the structure's symmetry forbids."], "caution": "The crystal's structure or ground state is in some doubt; see the notes after the results.", "values": {"sites": {"Sn": {"isomer_shift_mm_per_s": 1.62, "quadrupole_splitting_mm_per_s": -0.46, "Vzz_1e21_V_per_m2": 5.16, "asymmetry": 0.7, "Vzz_axis": "along a", "contact_hyperfine_field_T": null}}}, "structure": {"cell": {"a": 3.519, "b": 14.007, "c": 4.547}, "sites": [["Ti", "4c", 0, 0.0733, 0.25], ["Nb", "4c", 0, 0.7381, 0.25], ["Sn", "4c", 0, 0.4014, 0.25]], "relaxed_in": "r²SCAN", "starting_structure": "a calculated one from the Open Quantum Materials Database"}, "ground_state": {"method": "r²SCAN", "program": "dft", "energy_above_hull_meV_per_atom": 11, "magnetic_order": "antiferromagnetic"}, "notes_on_the_results": {"notes": ["At Sn the calculation gives a contact hyperfine field of size 0.8 T.", "By Löwdin's projections, Sn's valence shell holds 1.33 s and 3.09 p electrons, of which the p orbital along the axis of Vzz holds 0.98 electrons, and the two across it 1.06 each on average. These counts move charge from anions to cations, so they compare only between sites with like neighbours, and to about 0.03 electron. In our tests an imbalance of under 0.2 electron followed the gradient poorly. In a few test crystals an s electron was worth about +3.6 mm/s of shift, and a p electron −0.4.", "The remaining notes are on the crystal's structure and ground state.", "DFT often gives a metal weak moments that the real one lacks, so this one's may not be real."]}, "run_times": {"this_property": ["r²SCAN single point with electric field gradients, 2 runs (12 atoms, spin-polarised): 53 s (840 k-points) and 54 s (384 k-points) on 16 vCPUs (AMD EPYC).", "r²SCAN single point (12 atoms, 480 k-points, spin-polarised): 81 s on 16 vCPUs (AMD EPYC).", "Together these used 50 vCPU-minutes."]}}